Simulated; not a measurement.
{"formula": "CuGaZrSe3", "space_group": "Cmcm", "property": "Bader charges", "method": {"name": "r²SCAN, with Bader's analysis of the density", "program": "our DFT code", "known_error": "In our tests on over 100 crystals, our DFT code's and VASP's mean charges of an element differed by 0.01 e in the median, and by about 0.3 e at most, in perchlorates, where our DFT code's match a calculation with all the electrons."}, "notes": ["A Bader charge is not an oxidation state: in a salt it's usually smaller, and in an alloy it also counts how the atoms share the space.", "Our own script averages the atoms' charges, and gives any maximum of the density on a bond between two like atoms of a non-metal or metalloid to those atoms.", "The remaining notes are on the crystal's structure and ground state.", "r²SCAN puts Cu's and Ag's filled d levels too high, so such a compound's gap is typically 0.6 to 1.1 eV too narrow, and can close."], "structure": {"cell": {"a": 3.827, "b": 13.729, "c": 10.093}, "sites": [["Cu", "4c", 0, 0.4672, 0.25], ["Ga", "4c", 0, 0.7546, 0.25], ["Zr", "4a", 0, 0, 0], ["Se", "4c", 0, 0.0774, 0.25], ["Se", "8f", 0, 0.3658, 0.0568]], "relaxed_in": "r²SCAN", "starting_structure": "a calculated one from the Alexandria database"}, "values": {"mean_charges_e": {"Cu": 0.31, "Ga": 0.64, "Zr": 1.99, "Se": -0.98}, "mean_basin_volumes_Å3": {"Cu": 13.2, "Ga": 21.3, "Zr": 13.5, "Se": 28.2}}, "ground_state": {"method": "r²SCAN", "program": "our DFT code", "energy_above_hull_meV_per_atom": 135, "magnetic_order": "none"}, "run_times": {"this_property": ["Our DFT code, r²SCAN single point with Bader charges (12 atoms, 160 k-points): 35 s on 4 vCPUs (AMD EPYC)."]}}